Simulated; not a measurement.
{"material": "Pnma Nb₂C(201) on Pnma TiB(101)", "family": "joints between two conductors", "design": {"substrate": "TiB", "film": "Nb2C", "fit": 1}, "method": "One abrupt interface between two stoichiometric slabs in vacuum, at 0 K, with the film strained to the substrate. Each crystal was relaxed beforehand in r²SCAN+rVV10 in VASP. The learned potential PET-MAD ranked its faces and endings, and with D3 chose the arrangement, and but for a ferromagnet set the film's thinning and inner displacements and each slab's far face, which DFT holds as they are. r²SCAN+rVV10 in our DFT code (PAW, 480 eV, dipole correction) relaxed up to 6 Å on each side of the interface, and the same atoms of each slab alone, for up to three pairs of endings. The values are those of the pair with the highest work of separation less what its two cuts cost in the potential.", "check_against_measurements": {"summary": "The works were compared with published values for 30 pairs. The 6 pairs of solid elements, whose values rest on estimated surface energies, were 0.27 J/m² off (root mean square), but the 24 of a metal on a carbide, nitride or boride, mostly measured as liquid drops and then raised by 28% (the median by which the solid metals' calculated surface energies exceed their liquids' measured surface tensions), were 1.3 J/m² too high on average, and their differences hardly beat predicting none (1.15 against 1.26 J/m²). The work functions of 41 faces, nearly all of elements, were 0.31 eV off, and 0.11 eV too low on average. Works between other compounds, and the distance, are unchecked. About a fifth of the library was added after this comparison: most of its magnets, ordered alloys and semimetals, every crystal of over 24 atoms, and those with Pr, Nd or a noble gas.", "properties": {"work of separation": {"bar": "missed, with an error in a change of 1.18 J/m², against a bar of 0.45 and 1.44 for predicting no change", "least_change_taken_as_resolved": "1.45 J/m²"}, "contact potential": {"bar": "missed, with an error in a change of 0.41 eV, against a bar of 0.30 and 0.82 for predicting no change", "least_change_taken_as_resolved": "0.45 eV"}}}, "known_limit": "Where a line on other endings gives only their values, their warnings weren't printed. Such an ending may have a field, charge in its bands, next to no gap or rearranged atoms, as about half of those in a test of junctions did.", "warnings": ["Nothing tests whether the two crystals would react, or whether this interface could be grown. Other faces, endings or oxygen contents can give very different values."], "substrate": {"formula": "TiB", "space_group": "Pnma", "lattice_lengths_A": [6.101, 3.047, 4.554], "face": "(101)", "cells_in_the_ending": 1, "outer_planes_before_relaxing": "Ti, TiB at 1.0 Å, B at 1.4 Å, B₂ at 2.0 Å", "bare_work_function_eV": 3.25}, "film": {"formula": "Nb2C", "space_group": "Pnma", "lattice_lengths_A": [10.951, 3.088, 4.964], "face": "(201)", "cells_in_the_ending": 1, "outer_planes_before_relaxing": "Nb₂, C₂ at 0.4 Å, Nb₂ at 0.7 Å, Nb₂ at 1.9 Å", "bare_work_function_eV": 3.92}, "fit": "1 cell of Nb₂C(201) on 2 of TiB(101), with [010] along [010], in 46.4 Å² and 112 atoms; the film is strained by +3.0% and −1.3% in the plane and −0.4% along its normal", "values": {"work_of_separation_J_per_m2": 6.66, "shortest_distance_across_A": 2.08, "contact_potential_eV": 0.68}, "standard_errors": {"work_of_separation_J_per_m2": 0.06, "contact_potential_eV": 0.05}, "definitions": {"work_of_separation_J_per_m2": "The energy to part the interface into two relaxed slabs, with the film still strained.", "shortest_distance_across_A": "The shortest distance between an atom of the substrate and one of the film.", "contact_potential_eV": "The film's work function less the substrate's, on the bare faces that join.", "standard_errors": "Rough allowances for tied endings, a field in a slab or charge in r²SCAN's bands. They aren't statistical, and leave out the method's own error."}, "search": ["the learned potential PET-MAD, with D3's dispersion, relaxed 126 placings of 9 pairs of endings, and has a work of separation of 7.09 J/m² for this one", "TiB ends, before relaxing and in one cell of its face, in Ti, TiB at 1.0 Å, B at 1.4 Å, B₂ at 2.0 Å", "Nb₂C ends, before relaxing and in one cell of its face, in Nb₂, C₂ at 0.4 Å, Nb₂ at 0.7 Å, Nb₂ at 1.9 Å"], "other_endings": ["in the same DFT with Nb₂C ending in Nb₂, NbC₂ at 0.5 Å, Nb at 0.8 Å, Nb₂ at 1.8 Å, which ranks 0.17 J/m² behind: contact potential +0.77 eV and work of separation 6.54 J/m²", "in the same DFT with TiB ending in TiB, B at 0.5 Å, B₂ at 1.1 Å, Ti at 1.5 Å and Nb₂C ending in Nb₂, NbC₂ at 0.5 Å, Nb at 0.8 Å, Nb₂ at 1.8 Å, which ranks 1.22 J/m² behind: contact potential −0.06 eV and work of separation 5.35 J/m²", "another pair of endings ties with the first, in this ranking or in the potential's alone, so its values could have come first"], "bonding": "shortest distance across 2.08 Å (C–Ti, the film's atom first); contacts within 1.17 times their covalent radii and 0.7 Å of both atoms' shortest: C–Ti 6.5 per nm² at 2.08–2.12 Å, Nb–B 17.2 per nm² at 2.44–2.73 Å, Nb–Ti 19.4 per nm² at 2.74–3.02 Å", "structure": {"cell_A": [[3.047, 0.0, 0.0], [0.0, 15.225, 0.0], [0.0, 0.0, 43.2]], "symbols": "Ti Ti B B B B Ti Ti Ti Ti B B B B Ti Ti Ti Ti B B B B Ti Ti Ti Ti B B B B Ti Ti Ti Ti B B B B Ti Ti Ti Ti B B B B Ti Ti Ti Ti B B B B Ti Ti Ti Ti B B B B Ti Ti Nb Nb C C Nb Nb Nb Nb C C Nb Nb Nb Nb C C Nb Nb Nb Nb C C Nb Nb Nb Nb C C Nb Nb Nb Nb C C Nb Nb Nb Nb C C Nb Nb Nb Nb C C Nb Nb", "substrate_atoms": 64, "positions_from_the_learned_potential_A": [[2.28, 0.71, 7.6], [2.28, 3.84, 8.42], [0.76, 2.07, 8.63], [2.28, 6.2, 8.86], [0.76, 5.42, 9.15], [2.28, 1.83, 9.57], [0.76, 0.05, 9.83], [0.76, 3.2, 10.7], [2.28, 5.58, 11.09], [2.29, 1.1, 12.0], [0.76, 6.93, 12.23], [2.28, 3.42, 12.47], [0.76, 2.58, 12.96], [2.29, 6.68, 13.18], [0.76, 4.91, 13.44], [0.76, 0.44, 14.33], [2.29, 2.84, 14.73], [2.29, 5.98, 15.62], [0.76, 4.21, 15.88], [2.29, 0.7, 16.1], [0.76, 7.47, 16.59], [2.28, 3.96, 16.82], [0.76, 2.18, 17.05], [0.76, 5.31, 17.97], [2.29, 0.08, 18.34], [2.29, 3.24, 19.22], [0.76, 1.44, 19.43], [2.29, 5.55, 19.77], [0.76, 4.7, 20.25], [2.29, 1.2, 20.36], [0.76, 7.07, 20.64], [0.76, 2.56, 21.42], [2.28, 8.32, 7.6], [2.28, 11.45, 8.42], [0.76, 9.68, 8.63], [2.28, 13.82, 8.86], [0.76, 13.03, 9.15], [2.28, 9.44, 9.57], [0.76, 7.66, 9.83], [0.76, 10.81, 10.7], [2.28, 13.19, 11.09], [2.29, 8.71, 12.0], [0.76, 14.55, 12.23], [2.28, 11.03, 12.47], [0.76, 10.2, 12.96], [2.29, 14.3, 13.18], [0.76, 12.53, 13.44], [0.76, 8.05, 14.33], [2.29, 10.45, 14.73], [2.29, 13.6, 15.62], [0.76, 11.82, 15.88], [2.29, 8.31, 16.1], [0.76, 15.08, 16.59], [2.28, 11.57, 16.83], [0.76, 9.81, 17.08], [0.76, 12.92, 18.0], [2.29, 7.72, 18.35], [2.29, 10.88, 19.28], [0.76, 9.09, 19.48], [2.29, 13.18, 19.79], [0.76, 12.37, 20.32], [2.29, 8.83, 20.45], [0.76, 14.7, 20.74], [0.77, 10.17, 21.51], [0.76, 8.87, 35.6], [0.78, 0.9, 35.55], [2.28, 7.32, 35.54], [0.76, 11.05, 35.33], [0.76, 5.92, 35.04], [0.76, 13.23, 35.04], [2.28, 10.87, 33.91], [2.29, 3.26, 34.0], [2.28, 13.1, 33.6], [0.76, 1.74, 33.58], [2.28, 7.91, 33.29], [2.28, 0.16, 33.29], [0.76, 5.39, 32.21], [0.76, 12.92, 32.07], [2.28, 3.83, 31.91], [0.76, 7.66, 31.79], [0.76, 2.32, 31.51], [0.76, 9.9, 31.45], [2.28, 7.43, 30.32], [2.28, 14.99, 30.31], [2.28, 9.67, 29.95], [0.76, 13.48, 29.92], [2.29, 4.42, 29.69], [2.28, 11.95, 29.58], [0.76, 1.92, 28.54], [0.76, 9.46, 28.43], [2.28, 0.39, 28.2], [0.76, 4.2, 28.17], [0.76, 14.12, 27.81], [0.76, 6.45, 27.8], [2.29, 3.99, 26.69], [2.28, 11.58, 26.63], [2.29, 6.22, 26.31], [0.76, 10.05, 26.27], [2.29, 0.93, 26.05], [2.29, 8.51, 25.92], [0.76, 13.69, 24.75], [0.76, 5.98, 24.8], [2.29, 12.17, 24.47], [0.76, 0.75, 24.53], [0.76, 10.65, 24.17], [0.76, 3.01, 24.28], [2.29, 0.59, 23.0], [2.29, 8.06, 23.01], [2.29, 2.84, 22.82], [0.77, 6.54, 22.69], [2.29, 12.59, 22.17], [2.29, 5.0, 22.16]], "relaxed_positions_A": [[2.28, 0.71, 7.6], [2.28, 3.84, 8.42], [0.76, 2.07, 8.63], [2.28, 6.2, 8.86], [0.76, 5.42, 9.15], [2.28, 1.83, 9.57], [0.76, 0.05, 9.83], [0.76, 3.2, 10.7], [2.28, 5.58, 11.09], [2.29, 1.1, 12.0], [0.76, 6.93, 12.23], [2.28, 3.42, 12.47], [0.76, 2.58, 12.96], [2.29, 6.68, 13.18], [0.76, 4.91, 13.44], [0.76, 0.44, 14.33], [2.29, 2.84, 14.73], [2.29, 5.98, 15.62], [0.76, 4.21, 15.88], [2.29, 0.7, 16.1], [0.76, 7.47, 16.6], [2.29, 3.96, 16.83], [0.76, 2.18, 17.07], [0.76, 5.32, 17.98], [2.29, 0.09, 18.35], [2.29, 3.25, 19.21], [0.76, 1.45, 19.46], [2.29, 5.57, 19.79], [0.76, 4.73, 20.26], [2.29, 1.2, 20.38], [0.76, 7.09, 20.66], [0.76, 2.59, 21.45], [2.28, 8.32, 7.6], [2.28, 11.45, 8.42], [0.76, 9.68, 8.63], [2.28, 13.82, 8.86], [0.76, 13.03, 9.15], [2.28, 9.44, 9.57], [0.76, 7.66, 9.83], [0.76, 10.81, 10.7], [2.28, 13.19, 11.09], [2.29, 8.71, 12.0], [0.76, 14.55, 12.23], [2.28, 11.03, 12.47], [0.76, 10.2, 12.96], [2.29, 14.3, 13.18], [0.76, 12.53, 13.44], [0.76, 8.05, 14.33], [2.29, 10.45, 14.73], [2.29, 13.6, 15.62], [0.76, 11.82, 15.88], [2.29, 8.31, 16.1], [0.76, 15.08, 16.6], [2.29, 11.58, 16.84], [0.76, 9.81, 17.09], [0.76, 12.94, 18.01], [2.29, 7.72, 18.36], [2.29, 10.88, 19.3], [0.76, 9.1, 19.5], [2.29, 13.21, 19.8], [0.76, 12.39, 20.33], [2.29, 8.83, 20.47], [0.76, 14.71, 20.77], [0.76, 10.19, 21.53], [0.76, 8.89, 35.66], [0.78, 0.92, 35.6], [2.28, 7.34, 35.6], [0.76, 11.07, 35.38], [0.76, 5.94, 35.1], [0.76, 13.24, 35.09], [2.28, 10.89, 33.97], [2.29, 3.28, 34.06], [2.28, 13.12, 33.66], [0.76, 1.76, 33.64], [2.29, 7.92, 33.34], [2.28, 0.18, 33.35], [0.76, 5.41, 32.27], [0.76, 12.94, 32.13], [2.29, 3.85, 31.96], [0.76, 7.67, 31.85], [0.76, 2.34, 31.56], [0.76, 9.91, 31.5], [2.28, 7.44, 30.38], [2.29, 15.01, 30.36], [2.28, 9.69, 30.0], [0.76, 13.5, 29.98], [2.29, 4.44, 29.75], [2.29, 11.97, 29.64], [0.76, 1.94, 28.59], [0.76, 9.48, 28.48], [2.29, 0.41, 28.25], [0.76, 4.22, 28.23], [0.76, 14.14, 27.87], [0.76, 6.47, 27.86], [2.29, 4.02, 26.74], [2.28, 11.59, 26.68], [2.29, 6.25, 26.36], [0.76, 10.06, 26.32], [2.29, 0.98, 26.09], [2.28, 8.52, 25.97], [0.76, 13.71, 24.84], [0.76, 6.01, 24.83], [2.29, 12.22, 24.5], [0.76, 0.79, 24.57], [0.76, 10.69, 24.23], [0.76, 3.05, 24.3], [2.29, 0.63, 23.05], [2.29, 8.09, 23.06], [2.29, 2.86, 22.84], [0.76, 6.57, 22.72], [2.29, 12.63, 22.21], [2.29, 5.04, 22.19]], "largest_force_eV_per_A": 0.018}, "run_times": ["structure search with the learned potential PET-MAD and D3 (112 atoms): 371 s on 16 vCPUs (AMD EPYC).", "r²SCAN+rVV10 relaxation of a slab in our DFT code, 6 runs (48 to 112 atoms): 139 to 682 s each on 16 vCPUs (AMD EPYC, Intel Xeon).", "r²SCAN+rVV10 single point of a slab in our DFT code, 6 runs (48 to 112 atoms): 36 to 267 s each on 16 vCPUs (AMD EPYC, Intel Xeon).", "r²SCAN+rVV10 relaxation of a slab in our DFT code (64 atoms): 176 s on 16 vCPUs (AMD EPYC).", "r²SCAN+rVV10 single point of a slab in our DFT code (64 atoms): 93 s on 16 vCPUs (AMD EPYC)."]}